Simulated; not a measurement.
{"formula": "ScMgPt2", "space_group": "P4/mmm", "property": "orbital make-up of the electronic states", "method": {"name": "r²SCAN, with Löwdin's projections of the states", "program": "our DFT code", "known_error": "In our tests on 61 crystals, our DFT code and VASP agreed within 0.05 eV on a centre and 1 point on a share nine times in ten, but another choice of orbitals often changes a share by 10 to 60% of itself, and typically moves a centre by 0.1 eV, or by 0.3 for an early metal's d and 0.7 for a metal's p."}, "notes": ["Our DFT code projects the states on free atoms' orbitals, made orthogonal by Löwdin's method, and our own script averages over energy, so counts and shares are approximate.", "A shell's centre is the mean energy of the middle 80% of its filled states, over all its element's atoms, and its marks are the means around their 10% and 90% points. Its count includes its share of the bonds, so a formally empty shell has one too.", "Energies are from the Fermi level, and states are counted down to −12 eV, or −17 for Sc 3d. A shell may have gaps between its marks, so its centre is a mean and needn't be a level. Weight in a distant band can pull a mark far out, and the centre too.", "Densities of states are of both spins, and are converged to about 5%, except beside narrow peaks and in dips. Those at the Fermi level are averaged over about 0.1 eV, so beside a steep edge they take in its tail.", "The d shell of Sc is wide enough to take in part of the neighbours' states, so its weight in the filled states and at the Fermi level can be too high.", "These states are calculated without spin–orbit coupling, which would split Pt 5d."], "caution": "Some of these results are doubtful; see the notes after them.", "values": {"filled_shells": {"Sc 3d": {"electrons_per_atom": 1.9, "centre_eV": -3.23, "lower_mark_eV": -5.3, "upper_mark_eV": -0.7}, "Pt 5d": {"electrons_per_atom": 9.2, "centre_eV": -3.76, "lower_mark_eV": -5.1, "upper_mark_eV": -2.3}}, "states_at_the_fermi_level_per_eV_per_atom": 0.32, "mean_states_per_eV_per_atom_in_ranges_from_the_fermi_level": {"−1.5 to 0 eV": 0.3, "−0.3 to 0 eV": 0.27, "0 to 0.3 eV": 0.38, "0 to 1.5 eV": 0.52}, "shares_at_the_fermi_level_percent": {"Sc 3d": 30, "Pt 5d": 20, "the rest": 49}, "states_at_the_fermi_level_per_eV_per_atom_of_its_element": {"Sc 3d": 0.39, "Pt 5d": 0.13}}, "structure": {"cell": {"a": 3.338, "c": 5.963}, "sites": [["Sc", "1a", 0, 0, 0], ["Mg", "1b", 0, 0, 0.5], ["Pt", "2h", 0.5, 0.5, 0.2544]], "relaxed_in": "r²SCAN", "starting_structure": "a calculated one from the Open Quantum Materials Database"}, "ground_state": {"method": "r²SCAN", "program": "our DFT code", "energy_above_hull_meV_per_atom": 0, "magnetic_order": "none"}, "notes_on_the_results": {"notes": ["Within 1.5 eV of the Fermi level the density of states, per eV and atom and averaged over about 0.1 eV, is highest (0.92) at the upper end of that range. Within 1.5 eV of the Fermi level it is lowest (0.23) at −0.50 eV.", "The rest of the states lies in shells that aren't named, such as most elements' outer s, or in no orbital, as between the atoms. At the Fermi level it is so large that the named shells are a poor description. Most metals' empty p shells aren't projected on, so their neighbours' counts and shares take in part of that weight."]}, "run_times": {"this_property": ["Our DFT code, r²SCAN single point with density of states (4 atoms, 726 k-points, 4,400-point k-mesh for the density of states): 21 s on 4 vCPUs (AMD EPYC)."]}}